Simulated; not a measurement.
{"formula": "BaMgIrAl2", "space_group": "P4/mmm", "property": "relaxed structure and formation energy", "method": {"name": "r²SCAN", "program": "dft", "known_error": "On alloys and other crystals with few anions or none in our tests, it missed measured formation enthalpies by 0.05 eV per atom and volumes by 1.5% on average. Its competing phases and elements may have used any of our builds. Put on one zero, their energies agreed within 0.13 meV per atom in nine of ten, but about one magnetic run in fifty ended in another state."}, "notes": ["A learned potential took the relaxation's first steps, and DFT finished it. No distortion of lower symmetry was looked for, except any that an order of spins or orbitals brings, so the crystal may be unstable against one.", "The values with spin–orbit coupling rest on a further run, with no atom moved and the spins started along c. All the others leave it out.", "The hull is built from a list of measured and predicted phases of these elements, in the same method. Most of those were relaxed by a learned potential and then loosely by DFT, which in a few left the potential's cell as it was.", "In our tests the cohesive energies of 22 transition metals missed by 0.4 eV per atom on average, and a compound carries its elements' errors in proportion.", "The states at the Fermi level are averaged over about 0.1 eV.", "The formation energy is relative to bcc Ba, hcp Mg, fcc Ir and fcc Al.", "Our list of phases has no other structure of this formula, so none was compared."], "caution": "Some of these results are doubtful; see the notes after them.", "structure": {"cell": {"a": 4.826, "c": 5.095}, "sites": [["Ba", "1a", 0, 0, 0], ["Mg", "1c", 0.5, 0.5, 0], ["Ir", "1d", 0.5, 0.5, 0.5], ["Al", "2e", 0, 0.5, 0.5]], "relaxed_in": "r²SCAN", "before_relaxation": {"source": "a calculated one from the Alexandria database", "space_group": "P4/mmm", "cell": {"a": 4.854, "c": 5.11}, "sites": [["Ba", "1a", 0, 0, 0], ["Mg", "1c", 0.5, 0.5, 0], ["Ir", "1d", 0.5, 0.5, 0.5], ["Al", "2e", 0, 0.5, 0.5]]}}, "values": {"formation_energy_eV_per_atom": -0.544, "energy_above_hull_meV_per_atom": 23, "cohesive_energy_eV_per_atom": 4.16, "band_gap_eV": 0.0, "states_at_fermi_level_per_eV_per_atom": 0.33, "unenhanced_sommerfeld_coefficient_mJ_per_K2_per_mol_of_atoms": 0.77, "density_g_per_cm3": 5.71, "volume_Å3_per_atom": 23.73, "magnetic_order": "ferromagnetic", "kind_of_order_is_decided_in_this_method": true, "net_moment_μB_per_formula_unit": 0.62, "formation_energy_with_spin_orbit_eV_per_atom": -0.537, "band_gap_with_spin_orbit_eV": 0.0, "states_at_fermi_level_with_spin_orbit_per_eV_per_atom": 0.33, "dimensions_of_bonding": 3, "is_polar": false, "nearest_neighbours_Å": {"Ir–Al": 2.41, "Mg–Ir": 2.55, "Ba–Mg": 3.41}, "neighbours": {"Ba": "4 Mg at 3.41 Å and 8 Al at 3.51 Å [cuboctahedron]", "Mg": "2 Ir at 2.55 Å (180° apart) and 4 Ba at 3.41 Å", "Ir": "4 Al at 2.41 Å and 2 Mg at 2.55 Å", "Al": "2 Ir at 2.41 Å (180° apart), 4 Al at 3.41 Å, 4 Ba at 3.51 Å and 4 Mg at 3.51 Å"}, "lowest_mixture_of_other_formulas": [{"formula": "BaIr2Al5", "space_group": "Immm", "share_of_atoms": 0.4, "formation_energy_eV_per_atom": -0.744, "structure_is_from": "Alexandria"}, {"formula": "BaMg2", "space_group": "P6_3/mmc", "share_of_atoms": 0.3, "formation_energy_eV_per_atom": -0.097, "structure_is_from": "the Materials Project"}, {"formula": "BaIrAl2", "space_group": "Cmcm", "share_of_atoms": 0.2, "formation_energy_eV_per_atom": -0.686, "structure_is_by_analogy": true}, {"formula": "IrAl", "space_group": "Pm-3m", "share_of_atoms": 0.1, "formation_energy_eV_per_atom": -1.037, "structure_is_from": "the Materials Project"}], "energy_above_that_mixture_meV_per_atom": 23}, "notes_on_the_results": {"notes": ["DFT often gives a metal weak moments that the real one lacks, so this one's may not be real."]}, "run_times": {"relaxation_and_ground_state": ["The learned potential PET-MAD, first guess at the structure, which DFT may not use (5 atoms): 14 s on 4 vCPUs (AMD EPYC).", "r²SCAN single point, 11 runs: from 6 s (5 atoms, 250 k-points, light settings) to 16 s (5 atoms, 700 k-points, spin-polarised) on 4 vCPUs (AMD EPYC), summing to 2.0 min.", "r²SCAN relaxation, 2 runs (5 atoms): 17 s (700 k-points, 4 steps) and 20 s (320 k-points, spin-polarised, 5 steps) on 4 vCPUs (AMD EPYC).", "r²SCAN single point with band energies (5 atoms, 700 k-points, bands at 193 k-points, spin-polarised): 10 s on 16 vCPUs (AMD EPYC).", "r²SCAN single point with density of states (5 atoms, 216 k-points, 1,728-point k-mesh for the density of states, spin-polarised): 24 s on 4 vCPUs (AMD EPYC).", "r²SCAN+SOC single point with density of states (5 atoms, 216 k-points, 1,728-point k-mesh for the density of states): 21 s on 16 vCPUs (AMD EPYC).", "Together these used 21 vCPU-minutes."]}}